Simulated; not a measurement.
{"property": "adsorption energy", "adsorbate": "Hacac", "adsorbate_name": "acetylacetone (enol)", "adsorbate_formula": "C5H8O2", "surface": "graphite(0001)", "series": ["Adsorption of Hacac on layered materials, changing the material"], "definition": "The energy of the slab with one adsorbate, less those of the relaxed clean slab and the free adsorbate, so that a negative one means binding. It has no zero-point, thermal or spin–orbit term.", "method": "Plane-wave PAW DFT, with a dipole correction and Gaussian smearing of 0.2 eV, extrapolated to none. r²SCAN+rVV10 relaxed the slabs at a cutoff of 570 eV with a shifted 3×3 mesh. rev-vdW-DF2 and RPBE-D3 are self-consistent single points on those structures, at 510 eV. D3 is the dftd3 library's, with zero damping for RPBE. The free adsorbate is in a box, at Γ with 0.01 eV of smearing, relaxed from a conformer that the learned potential OrbMol chose. The DFT code's cutoffs are the middle of a smooth edge, and its single points have its search for lower electronic states. The slab's runs have no spin.", "slab": "The slab was cut from the bulk crystal, with 3 sheets. The lowest 2 are held. Its cell has 150 C, and one adsorbate on one side, which is 0.77 per nm².", "search": "The learned potential PET-MAD with D3 and another learned potential proposed poses from 240 starts and 48 further moves. DFT took a few steps in 9 trials, and went on to relax 3. The search was for the whole molecule, and didn't look for its reactions, whose products may lie much lower. Starts were put in contact, so a barrier may lie between the gas and a structure here.", "known_errors": "Against 9 measured energies of hydrocarbons, N₂ and CO on graphite or graphene, r²SCAN+rVV10 passed our check. It missed them by 0.01 eV on average (3% of their mean), and changes between like cases by 0.02 eV (7%). The other methods' errors in the energies were 6% in rev-vdW-DF2 and 6% in RPBE-D3. In 76 adsorptions of molecules on silicon and, less often, its oxide and nitride, mostly weak ones, the mean differences from our values corrected to CCSD(T) were 8% (0.05 eV) for r²SCAN+rVV10, 10% for rev-vdW-DF2, 12% for ωB97M-V, 15% for RPBE-D3 and 17% for HSE06-D3. In 70 random cases, two searches that were at least as thorough as this one differed by over 0.05 eV in five (by up to 1.2 eV, or about 50%), and in a sixth only one of them found a minimum with the molecule whole. So a lower structure is missed in a few per cent or more. In 25 cases, 1.3 to 2 times the area moved the energy by 0.02 eV on average (1%), and 0.19 at most. In 27 cases on nine crystalline faces, a slab half as thick again moved it by 0.01 eV on average (1%) and 0.08 at most, but on rutile TiO₂(110) the thickness moved it by up to 0.3 eV (12%).", "adsorption_energy_eV": {"r²SCAN+rVV10": -0.62, "rev-vdW-DF2": -0.57, "RPBE-D3": -0.54}, "agreement": "The 3 functionals agree on the sign. They span 0.08 eV, or 13% of r²SCAN+rVV10's value.", "log10_of_the_desorption_rate_per_s": {"about": "Only an estimate, which takes the binding energy for the barrier. Its prefactor of 1e16 per second is assumed, and could be off by two or three powers of ten. Each 0.1 eV of error in the energy is about another, and r²SCAN+rVV10 mostly binds too strongly, so the true rate is probably higher, and may lie outside the range. A reaction may come first.", "150 °C": {"r²SCAN+rVV10": 9, "range_over_the_functionals": [9, 10]}, "300 °C": {"r²SCAN+rVV10": 11, "range_over_the_functionals": [11, 11]}}, "in_r²SCAN+rVV10": {"geometry": {"about": "A bond here is a distance within 0.4 Å of the sum of two covalent radii, or 0.3 Å with H.", "binding": "No atom of it is within bonding distance of the surface, and it has no ordinary hydrogen bond.", "pair_that_comes_nearest_to_a_bond_ang": {"adsorbate H to surface C": 2.82}, "height_of_its_lowest_O_over_the_outermost_C_ang": 3.07, "largest_move_in_the_slab_but_for_H_ang": {"C": 0.05}, "shortest_distance_to_its_periodic_images_ang": 6.17}, "parts_of_the_energy_eV": {"straining_the_slab": 0.0, "straining_the_adsorbate": 0.0, "between_its_periodic_images_without_the_slab": -0.01, "joining_the_two_in_those_shapes": -0.61}, "rVV10's_term_within_the_whole_eV": -0.42, "bader_charges_e": {"net_on_the_adsorbate's_atoms": -0.01}, "dipole_of_the_free_adsorbate_debye": 3.12, "work_function_clean_and_covered_eV": [4.29, 4.17], "structure": {"about": "In Å, from the slab's nearest atom, with z along the outward normal.", "cell_ang": [[12.274, 0.0, 0.0], [-6.137, 10.629, 0.0], [0.0, 0.0, 28.0]], "adsorbate": ["C 1.91 -6.38 3.33", "C 0.81 -5.37 3.22", "O -0.37 -5.76 3.07", "C 1.12 -3.98 3.33", "C 0.11 -3.04 3.29", "C 0.32 -1.58 3.41", "O -1.14 -3.41 3.14", "H 2.82 -6.04 2.83", "H 1.58 -7.33 2.91", "H 2.16 -6.53 4.38", "H 2.15 -3.65 3.44", "H -0.12 -1.23 4.35", "H 1.38 -1.32 3.40", "H -0.19 -1.06 2.60", "H -1.10 -4.44 3.08"], "nearest_atoms_of_the_slab": ["C 0.00 0.00 0.00", "C -1.23 -0.71 0.00", "C 3.68 -6.38 0.00", "C 1.23 -0.71 0.00", "C -1.23 -2.13 0.00", "C 2.45 -7.09 -0.01", "C 1.23 -6.38 -0.01", "C -1.23 -4.96 -0.01", "C 3.68 -4.96 0.00", "C 1.23 -2.13 0.00", "C 0.00 -2.83 -0.01", "C -1.23 -6.38 0.00", "C 2.46 -8.50 0.00", "C 1.23 -4.96 -0.01", "C 0.00 -4.25 -0.01", "C 0.00 -7.08 -0.01", "C 2.45 -4.25 0.00", "C -2.45 -4.25 0.00", "C -2.45 -2.83 0.00", "C 1.23 -9.21 0.01", "C 0.00 -8.50 0.01", "C 2.46 -2.83 0.00", "C 0.00 1.42 0.01", "C -2.46 0.00 0.01", "C 4.91 -7.09 0.01", "C 2.46 0.00 0.01"]}}, "orbital_levels_from_the_vacuum_eV": {"about": "An empty level within 1.2 eV of the vacuum is left out.", "r²SCAN+rVV10": {"free_adsorbate": {"highest_filled": -6.14, "lowest_empty": -2.11}}}, "runs_below": "They are those on the slab with its adsorbate, and any that ran out of memory. The references' had like inputs, and are left out with their warnings. The first steps were stopped after six on purpose, which the DFT code can call a failure.", "run_times": ["relaxations with a learned potential, and not DFT (165 atoms): 51 s on one shared H100.", "search for poses with the learned potential PET-MAD-S 1.6.0 and D3 (165 atoms): 3,604 s on 16 vCPUs (Intel Xeon).", "r²SCAN+rVV10 first steps from several poses in the DFT code, 3 runs (165 atoms): 1,074 to 3,966 s each on 8 vCPUs (Intel Xeon).", "r²SCAN+rVV10 relaxation, 4 runs (165 atoms): 1,154 to 6,063 s each on 8 vCPUs (Intel Xeon).", "r²SCAN+rVV10 single point (165 atoms): 647 s on 8 vCPUs (Intel Xeon).", "rev-vdW-DF2 and RPBE single points (165 atoms): 313 s on 8 vCPUs (Intel Xeon)."]}